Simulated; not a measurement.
{"title": "Diffusion of Ag through RuAl, by Ru vacancies", "series": ["Ag in intermetallic compounds, on a host atom's site", "Guests in RuAl, on the Ru site"], "method": "Plane-wave PAW DFT in our DFT code, in a neutral periodic cell of the ideal crystal, of fixed size, at 0 K, with no zero-point energy or spin–orbit coupling. The learned potential PET-MAD-S 1.6 proposed starting structures, and gives none of the values. r²SCAN relaxed them with quicker settings: a 2×2×2 k-mesh, a smearing of 0.2 eV, coarser grids, larger cores for a host's late metals, and plane waves that fade out around 390 eV. r²SCAN's energies are single points at those structures, on a 5×5×5 mesh (interpolated from a coarser one) with that cutoff at 450 eV and a search for lower electronic and magnetic states, and are extrapolated from a smearing of 0.1 eV to none. PBEsol, RPBE and optB86b-vdW gave single points on the coarse mesh, with spin only where r²SCAN has moments and with those structures stretched to each one's own lattice, and take r²SCAN's correction for the mesh.", "search": "The potential found 9 forms and tried 41 paths between them. r²SCAN then made 10 relaxations, screened the saddles that could matter by single points, and made 2 climbing-image elastic bands, from bent starts. No saddle's vibrations were calculated. The search allows one vacancy, within 5.4 Å of the guest, and at most one host atom on a wrong site, so it leaves out clusters of vacancies. This is diffusion through the perfect lattice, while in a real film grain boundaries are often much faster.", "definitions": "The migration barrier is the highest saddle of the lowest path found on which the guest can travel without end, over the defect's lowest form. The pair has to travel as a whole, so the vacancy must also get round the guest, or leave it and come back. A binding energy is positive where the two attract. The activation energies are the highest saddle over the lone guest on its site, with and without the cost of making the vacancy, and hold at low temperature while few guests are paired. But where a vacancy costs less than the binding energy, most guests on these sites are paired in equilibrium, so the one with equilibrium vacancies counts from the pair, and equals the migration barrier. Clusters aren't allowed for. A guest that prefers another sort of site has to pay that difference too. A removed host atom goes to a reservoir at either of two limits. Each is where the host meets that pure element (hexagonal close-packed Ru; face-centred cubic Al) or, if that comes first, where the other element's vacancies cost nothing. Each method has its own limits, which are named as in r²SCAN. These are outer bounds, which ignore antisites, the host's other compounds and any that the guest would form. A relaxation volume is by how much the defect would swell a free crystal, and directions are on the conventional cell's three axes.", "known_errors": "Against measurements, the main method's activation energies with equilibrium vacancies, taken at a pure element's chemical potential or midway between the two and not at these records' narrower limits, were 51% off on average (2.25 eV, and at worst 101% too high, for Mo in MoSi₂) for 10 cases in TiC, ZrC, NbC, NiAl, MoSi₂, TiSi₂, CoSi₂ and TiN, and 9 were too high. That misses our mark for the values. The other functionals erred alike. The cell's size and the search's limits explain a part. The rest, which wasn't tested, is probably that real samples are off stoichiometry, and diffuse by clusters of defects or along boundaries. So diffusion in a real film may be many decades faster. The barrier wasn't checked apart from the other terms. In tests, a final mesh 1.6 times as dense moved 9 barriers by 0.01 eV on average (0.4% of their size, and 0.03 eV at most), and 21 vacancies' formation energies by 0.03 eV on average (1.4% of their size, and 0.13 eV at most). Cells of twice the size moved 14 barriers by 0.09 eV on average (3.0% of their size, and 0.39 eV at most), and 12 vacancies' formation energies by 0.07 eV on average (2.3% of their size, and 0.29 eV at most). VASP in our DFT code's place moved 7 barriers by 0.01 eV on average (0.3% of their size, and 0.02 eV at most), and 4 vacancies' formation energies by 0.01 eV on average (0.3% of their size, and 0.02 eV at most). The search can miss a lower path or form. Of 53 routes that a test searched again, twice as hard and with other potentials, 4 ended with a saddle or a resting form over 0.1 eV lower, and 2 with one that much higher, by up to 23% of the barrier. Binding energies are less sure in proportion. The denser mesh moved 7 of them by 0.03 eV on average (9% of their size, and 0.06 eV at most), and the larger cells moved 10 by 0.04 eV (10%, and 0.14 eV at most).", "doubts": ["Some of these results are doubtful; see the notes after them."], "host": {"name": "RuAl", "structure": "CsCl type", "space_group": "Pm-3m (221)", "r²SCAN lattice constants, Å": [2.983, 2.983, 2.983], "r²SCAN bulk modulus, GPa": 220, "supercell": "108 sites, at least 12.66 Å from their images", "formation energy, eV per atom": {"r²SCAN": -0.71, "PBEsol": -0.63, "RPBE": -0.63, "optB86b-vdW": -0.63}, "r²SCAN mean Bader charges, e": {"Ru": -2.12, "Al": 2.12}, "r²SCAN chemical potentials, in eV from the pure elements'": {"Ru-rich": {"Ru": 0.0, "Al": -1.42}, "Al-rich": {"Ru": -1.42, "Al": 0.0}}}, "values": {"migration barrier, eV": {"r²SCAN": 2.35, "PBEsol": 2.5, "RPBE": 2.23, "optB86b-vdW": 2.31}, "vacancy's formation energy, eV": {"against pure Ru": {"r²SCAN": 1.78, "PBEsol": 1.76, "RPBE": 1.62, "optB86b-vdW": 1.69}, "Ru-rich": {"r²SCAN": 1.78, "PBEsol": 1.76, "RPBE": 1.62, "optB86b-vdW": 1.69}, "Al-rich": {"r²SCAN": 0.35, "PBEsol": 0.51, "RPBE": 0.35, "optB86b-vdW": 0.44}}, "activation energy with equilibrium vacancies, eV": {"Ru-rich": {"r²SCAN": 3.9, "PBEsol": 4.07, "RPBE": 3.65, "optB86b-vdW": 3.82}, "Al-rich": {"r²SCAN": 2.48, "PBEsol": 2.82, "RPBE": 2.38, "optB86b-vdW": 2.56}}, "binding energy of the lowest pair, eV": {"r²SCAN": 0.22, "PBEsol": 0.19, "RPBE": 0.2, "optB86b-vdW": 0.19}, "activation energy at a fixed concentration of vacancies, eV": {"r²SCAN": 2.12, "PBEsol": 2.31, "RPBE": 2.03, "optB86b-vdW": 2.13}, "r²SCAN binding energy of a pair 5.17 Å apart, partly with the quicker settings, eV": 0.09, "the path's highest hop that moves the guest": {"in which": "the guest moves 2.99 Å", "its top over the lowest pair, eV": {"r²SCAN": 1.66, "PBEsol": 1.79, "RPBE": 1.51, "optB86b-vdW": 1.64}}, "directions": "That barrier is for travel in all three dimensions.", "agreement": "r²SCAN, PBEsol, RPBE and optB86b-vdW put the migration barrier from 2.23 to 2.50 eV, a spread of 11% of r²SCAN's value."}, "rates": {"about": "Each is log₁₀ of a rate in s⁻¹, as ν exp(−E/kT) with that functional's energy. ν is 3.5 THz, the frequency in a sine-shaped well of the limiting hop's r²SCAN height, length and mass. That leaves out the entropy and the number of equivalent hops, which can add two or more decades, and an error of 0.1 eV is 0.75 decades at 400 °C.", "one pair's passages over the highest saddle": {"100 °C": {"r²SCAN": -19.1, "PBEsol": -21.2, "RPBE": -17.5, "optB86b-vdW": -18.7}, "400 °C": {"r²SCAN": -5.0, "PBEsol": -6.2, "RPBE": -4.1, "optB86b-vdW": -4.8}, "800 °C": {"r²SCAN": 1.5, "PBEsol": 0.8, "RPBE": 2.1, "optB86b-vdW": 1.7}}}, "the lowest form, in r²SCAN": {"form": "The guest is on a site of Ru, 0.0 Å from its centre. Empty site: Ru (3.0 Å from the guest).", "guest's nearest atoms' distances, Å": {"Al": [2.7, 2.7, 2.7, 2.7, 2.7, 2.7, 2.7, 2.7], "Ru": [2.91, 2.92, 2.92, 2.92, 2.97]}, "guest's Bader charge, e": -1.02, "guest's Bader volume, Å³": 19.9, "guest's moment, μB": 0.0, "relaxation volume, Å³": 2.5, "atoms around the guest (x y z from it, Å)": "Al 1.57 -1.56 1.54; Al -1.57 -1.56 1.54; Al 1.56 -1.56 -1.56; Al 1.56 1.56 -1.56; Al -1.56 -1.56 -1.56; Al -1.57 1.57 1.54; Al -1.56 1.56 -1.56; Al 1.57 1.56 1.54; Ru 0.00 -2.91 0.01; Ru 0.00 2.92 0.01; Ru -2.92 0.00 0.01; Ru 2.92 0.00 0.01; Ru 0.00 0.00 -2.97"}, "the highest saddle, in r²SCAN": {"on a hop in which": "an atom of Ru moves 2.95 Å", "that atom's nearest atoms' distances, Å": {"Al": [2.38, 2.38, 2.39, 2.39]}, "guest's nearest atoms' distances, Å": {"Al": [2.66, 2.66, 2.67, 2.67, 2.72, 2.72, 2.73, 2.73], "Ru": [2.88, 2.92, 2.97, 2.97, 2.98, 3.3]}, "guest's Bader charge, e": -0.97, "guest's Bader volume, Å³": 19.2, "guest's moment, μB": 0.0, "relaxation volume, Å³": 6.0, "atoms around the guest (x y z from it, Å)": "Al 1.53 -1.73 1.32; Al 1.53 1.73 1.32; Al -1.56 -1.56 1.51; Al -1.56 1.56 1.51; Al 1.54 1.57 -1.59; Al 1.54 -1.57 -1.59; Al -1.59 1.54 -1.60; Al -1.59 -1.54 -1.60; Ru 2.88 0.00 0.00; Ru -2.92 0.00 -0.02; Ru -0.06 2.97 -0.07; Ru -0.06 -2.97 -0.07; Ru -0.01 0.00 -2.98; Ru 1.44 0.00 2.96"}, "path": {"about": "Energies here are r²SCAN's with the quicker settings, over form A, which is the lowest with the final ones. These hops can be repeated without end, and each round advances the guest by 2.11 Å along [1 0 1] on average.", "forms": {"A": {"energy, eV": 0.0, "form": "The guest is on a site of Ru, 0.0 Å from its centre. Empty site: Ru (3.0 Å from the guest)."}, "B": {"energy, eV": 0.2, "form": "The guest is on a site of Ru, 0.01 Å from its centre. Empty site: Ru (4.2 Å from the guest)."}}, "hops": [{"from": "A", "to": "B", "in which": "an atom of Ru moves 2.95 Å", "top, eV": 2.25}, {"from": "B", "to": "A", "in which": "an atom of Ru moves 2.95 Å", "top, eV": 2.25}, {"from": "A", "to": "A", "in which": "the guest moves 2.99 Å", "top, eV": 1.67}]}, "notes_on_the_results": {"doubts": ["A host atom's hop limits the path, and atoms can take wrong sites well under its top. Cycles with two host atoms on wrong sites weren't tried, so the barrier is an upper bound."]}, "run_times": ["r²SCAN relaxation of the perfect supercell, in our DFT code (108 atoms): 33 s on 16 vCPUs (AMD EPYC).", "r²SCAN single points at the full cutoff, on the fine mesh with a search for lower electronic states, and on the coarse mesh, in our DFT code, 6 runs (107 to 108 atoms): 848 to 1,554 s each on 16 vCPUs (AMD EPYC).", "single points in PBEsol, RPBE, optB86b-vdW, in our DFT code, 4 runs (107 to 108 atoms): 70 to 408 s each on 8 vCPUs (AMD EPYC).", "relaxations of a reference crystal or molecule in each functional, in our DFT code, 8 runs (2 to 4 atoms): 5 to 14 s each on 8 vCPUs (AMD EPYC).", "a search for forms and paths with the learned potential PET-MAD-S 1.6, which only proposes structures (107 atoms): 927 s on 8 vCPUs (AMD EPYC).", "a stretch of the search for the lowest path, which is many r²SCAN relaxations and elastic bands, in our DFT code (107 atoms): 656 s on 16 vCPUs (Intel Xeon).", "a search for single sites' forms with the learned potential PET-MAD-S 1.6, which only proposes structures, 2 runs (107 to 108 atoms): 43 to 161 s each on 4 vCPUs (AMD EPYC, Intel Xeon).", "r²SCAN relaxations of one site, in our DFT code, 2 runs (107 to 108 atoms): 43 to 70 s each on 8 vCPUs (AMD EPYC)."]}